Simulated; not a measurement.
{"formula": "Ca4Mn3O3(BO3)3(CO3)", "space_group": "P6_3", "property": "band gap and magnetic moments under pressure", "method": {"name": "r²SCAN+U (U = 1.7 eV on Mn), from cells of slightly less and more volume with the shape and atoms relaxed, at 0 K", "program": "dft", "known_error": "In our tests of r²SCAN on nine mostly stiff crystals without moments, the gap's dE/d ln V was on average 1.0 eV from the measured one and its dE/dP 7 meV per GPa, though a soft crystal's error per GPa can be many times that, and those tests say nothing of a magnet's slopes."}, "notes": ["The remaining notes are on the crystal's structure and ground state.", "In our tests on oxides, the gap in r²SCAN with a U missed measured ones by 0.5 eV on average, and was about as often too wide as too narrow.", "r²SCAN+U can choose the wrong magnetic order, or give one to a crystal that really has none."], "values": {"gap_slope_with_pressure_meV_per_GPa": 15.4, "gap_slope_with_log_volume_eV": -1.74, "least_direct_gap_slope_with_log_volume_eV": -2.54, "log_moment_slope_with_log_volume": 0.15, "hydrostatic_bulk_modulus_GPa": 113}, "structure": {"cell": {"a": 10.61, "c": 5.897}, "sites": [["Ca", "2b", "1/3", "2/3", 0], ["Ca", "6c", 0.132, 0.3017, 0.0039], ["Mn", "6c", 0.0007, 0.5003, 0.7529], ["B", "6c", 0.2175, 0.4482, 0.5029], ["C", "2a", 0, 0, 0.1851], ["O", "6c", 0.0521, 0.1386, 0.6812], ["O", "6c", 0.0835, 0.6848, 0.5006], ["O", "6c", 0.0935, 0.6206, 0.0035], ["O", "6c", 0.1675, 0.4697, 0.2976], ["O", "6c", 0.1711, 0.4737, 0.7083]], "relaxed_in": "r²SCAN+U (U = 1.7 eV on Mn)", "starting_structure": "a calculated one from the Materials Project"}, "ground_state": {"method": "r²SCAN+U", "program": "dft", "energy_above_hull_meV_per_atom": 0, "band_gap_eV": 1.8, "magnetic_order": "ferromagnetic"}, "notes_on_the_results": {"notes": ["With 2% less and more volume (steps of 0.02 in ln V), and the shape and atoms relaxed, in the same magnetic order, the pressure changes by +2.40 and −2.14 GPa, which is a bulk modulus of 113 GPa. Each 1% of volume changes a by 0.33% and c by 0.35%.", "The r²SCAN+U gap changes by +37 meV when squeezed and by −33 meV when stretched, so dE/d ln V is −1.74 eV and dE/dP is 15.4 meV per GPa.", "The least direct gap changes by +52 meV when squeezed and by −49 meV when stretched, so its dE/d ln V is −2.54 eV and its dE/dP is 22.4 meV per GPa.", "The integral of the spin density's size, which is 0.48 μB per atom, changes by −0.30% when squeezed and by +0.31% when stretched, so d ln m/d ln V is 0.15. The net moment doesn't change."]}, "run_times": {"this_property": ["r²SCAN+U relaxation in a fixed cell, 5 runs (52 atoms, 112 k-points, spin-polarised): from 1.8 min (4 steps) to 3.5 min (6 steps) on 16 vCPUs (AMD EPYC), summing to 13 min.", "r²SCAN+U single point with band energies, 3 runs (52 atoms, 112 k-points, bands at 35 k-points, spin-polarised): 99 s to 2.0 min each on 16 vCPUs (AMD EPYC), summing to 5.6 min.", "Together these used 4.9 vCPU-hours."]}}